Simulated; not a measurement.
{"formula": "La2Fe3Si5", "space_group": "Ibam", "property": "relaxed structure and formation energy", "method": {"name": "r²SCAN", "program": "dft", "known_error": "On magnetic metals in our tests, it missed measured formation enthalpies by 0.08 eV per atom and volumes by 2% on average. Its competing phases and elements may have used any of our builds. Put on one zero, their energies agreed within 0.13 meV per atom in nine of ten, but about one magnetic run in fifty ended in another state."}, "notes": ["The hull is built from a list of measured and predicted phases of these elements, in the same method. Most of those were relaxed by a learned potential and then loosely by DFT, which in a few left the potential's cell as it was.", "In our tests the cohesive energies of 22 transition metals missed by 0.4 eV per atom on average, and a compound carries its elements' errors in proportion.", "The states at the Fermi level are averaged over about 0.1 eV.", "A label such as Fe1 counts that element's sites, in the structure's order.", "The formation energy is relative to double hcp La, ferromagnetic bcc Fe and diamond Si.", "r²SCAN puts the magnetic metals Cr, Fe and Co too low in energy beside many of their compounds, so one that has been made can seem unstable, most of all where that element is among its competing phases. In our tests, the formation energies of CoSb, Co₂P, Zr₂Co, HfCo₂, FeGe, FeSi and Cr₃Si lay about 0.1 to 0.2 eV per atom above measured ones, but those of Pt's alloys with Cr or Fe (CrPt₃, FePt, FePt₃ and Fe₃Pt) lay about as far below.", "r²SCAN can give a metal moments that are too large, or that the real one lacks, and can choose the wrong order."], "caution": "Some of these results are doubtful; see the notes after them.", "values": {"formation_energy_eV_per_atom": -0.471, "energy_above_hull_meV_per_atom": 51, "cohesive_energy_eV_per_atom": 4.99, "band_gap_eV": 0.0, "states_at_fermi_level_per_eV_per_atom": 0.39, "unenhanced_sommerfeld_coefficient_mJ_per_K2_per_mol_of_atoms": 0.92, "density_g_per_cm3": 5.82, "volume_Å3_per_atom": 16.72, "magnetic_order": "antiferromagnetic", "kind_of_order_is_decided_in_this_method": true, "net_moment_μB_per_formula_unit": 0.0, "dimensions_of_bonding": 3, "is_polar": false, "nearest_neighbours_Å": {"Fe–Si": 2.38, "La–Si": 3.03}, "neighbours": {"La": "10 Si at 3.03 to 3.30 Å, 7 Fe at 3.13 to 3.56 Å and 2 La at 4.03 Å", "Fe1": "6 Si (4 at 2.43 and 2 at 2.67 Å), 2 Fe at 2.81 Å and 4 La at 3.37 Å", "Fe2": "5 Si (2 at 2.38, 2 at 2.39 and 1 at 2.48 Å) and 4 La (2 at 3.13, 1 at 3.21 and 1 at 3.25 Å)", "Si1": "4 Fe at 2.38 Å, 2 Si at 2.81 Å and 4 La at 3.13 Å", "Si2": "3 Fe (2 at 2.39 and 1 at 2.67 Å), 4 Si (2 at 2.52 and 2 at 2.81 Å) and 4 La (2 at 3.15 and 2 at 3.23 Å)", "Si3": "3 Fe (2 at 2.43 and 1 at 2.48 Å), 2 Si at 2.52 Å and 4 La (2 at 3.03, 1 at 3.05 and 1 at 3.30 Å)"}, "lowest_mixture_of_other_formulas": [{"formula": "La6Si11", "space_group": "P2_1/c", "share_of_atoms": 0.4, "formation_energy_eV_per_atom": -0.733, "structure_is_by_analogy": true}, {"formula": "LaFe3Si2", "space_group": "P6_3/mmc", "share_of_atoms": 0.353, "formation_energy_eV_per_atom": -0.456, "structure_is_from": "Alexandria"}, {"formula": "FeSi", "space_group": "P2_13", "share_of_atoms": 0.247, "formation_energy_eV_per_atom": -0.276, "structure_is_from": "the Materials Project"}], "energy_above_that_mixture_meV_per_atom": 51}, "structure": {"cell": {"a": 9.79, "b": 12.137, "c": 5.628}, "sites": [["La", "8j", 0.2338, 0.3682, 0], ["Fe", "4a", 0, 0, 0.25], ["Fe", "8j", 0.0939, 0.6392, 0], ["Si", "4b", 0.5, 0, 0.25], ["Si", "8g", 0, 0.2203, 0.25], ["Si", "8j", 0.1566, 0.1036, 0]], "relaxed_in": "r²SCAN", "before_relaxation": {"source": "a guess, made by putting other elements into a known structure and scaling its cell", "space_group": "Ibam", "cell": {"a": 9.809, "b": 11.395, "c": 5.789}, "sites": [["La", "8j", 0.2368, 0.3689, 0], ["Fe", "4a", 0, 0, 0.25], ["Fe", "8j", 0.112, 0.6342, 0], ["Si", "4b", 0.5, 0, 0.25], ["Si", "8g", 0, 0.2335, 0.25], ["Si", "8j", 0.1524, 0.1075, 0]]}}, "notes_on_the_results": {"notes": ["DFT reaches this structure both by itself and after a learned potential has taken the relaxation's first steps. No distortion of lower symmetry was looked for, except any that an order of spins or orbitals brings, so the crystal may be unstable against one.", "Another structure of this formula, one built by analogy with a form of Sm₂Fe₃Si₅, in space group Pnnm, lies 2 meV per atom above the crystal, which counts as a tie, and its volume is about 2% smaller.", "In its magnetic order, a distortion strains the crystal by up to 0.2% and shifts atoms by up to 0.03 Å, which is averaged out in the structure that is given."]}, "run_times": {"relaxation_and_ground_state": ["The learned potential PET-OMat, first guess at the structure, which DFT may not use (20 atoms): 11 s on 4 vCPUs (AMD EPYC).", "r²SCAN single point, 3 runs (20 atoms): from 24 s (135 k-points, light settings) to 40 s (32 k-points, spin-polarised) on 4 vCPUs (Intel Xeon), summing to 99 s.", "r²SCAN single point, 30 runs (spin-polarised): from 10 s (20 atoms, 135 k-points, light settings) to 95 s (40 atoms, 72 k-points, light settings) on 16 vCPUs, summing to 17 min.", "r²SCAN relaxation, 5 runs (spin-polarised): from 16 s (20 atoms, 45 k-points, 6 steps) to 3.9 min (40 atoms, 60 k-points, 8 steps) on 16 vCPUs, summing to 8.9 min.", "r²SCAN single point with band energies (40 atoms, 150 k-points, bands at 132 k-points, spin-polarised): 5.7 min on 16 vCPUs (Intel Xeon).", "Together these used 8.5 vCPU-hours."]}}